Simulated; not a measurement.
{"formula": "Cu2CrO4", "space_group": "Fd-3m", "property": "relaxed structure and formation energy", "method": {"name": "r²SCAN+U (U = 1 eV on Cr)", "program": "dft", "known_error": "On oxides and halides with a U in our tests, it missed measured formation enthalpies by 0.03 eV per atom and volumes by 1% on average. Its competing phases and elements may have used any of our builds. Put on one zero, their energies agreed within 0.13 meV per atom in nine of ten, but about one magnetic run in fifty ended in another state."}, "notes": ["A learned potential took the relaxation's first steps, and DFT finished it. No distortion of lower symmetry was looked for, except any that an order of spins or orbitals brings, so the crystal may be unstable against one.", "The hull is built from a list of measured and predicted phases of these elements, in the same method. Most of those were relaxed by a learned potential and then loosely by DFT, which in a few left the potential's cell as it was.", "The energies of the metals with a U, and of O₂, F₂ and Cl₂, each have a shift that is fitted to measured formation enthalpies.", "The states at the Fermi level are averaged over about 0.1 eV.", "The formation energy is relative to fcc Cu, Cr's fitted energy and O₂'s fitted energy.", "r²SCAN binds monovalent Cu in oxides too weakly against divalent Cu and the metal, by about 0.1 eV for each Cu atom in our test against measurement. So it makes Cu₂O unstable against CuO and Cu, though the real one is stable.", "r²SCAN+U can choose the wrong magnetic order, or give one to a crystal that really has none."], "caution": "Some of these results are doubtful; see the notes after them.", "structure": {"origin_choice": 2, "cell": {"a": 8.25}, "sites": [["Cu", "16c", 0, 0, 0], ["Cr", "8b", 0.375, 0.375, 0.375], ["O", "32e", 0.2507, 0.2507, 0.2507]], "relaxed_in": "r²SCAN+U (U = 1 eV on Cr)", "before_relaxation": {"source": "a calculated one from the Open Quantum Materials Database", "space_group": "Fd-3m", "origin_choice": 2, "cell": {"a": 8.272}, "sites": [["Cu", "16c", 0, 0, 0], ["Cr", "8b", 0.375, 0.375, 0.375], ["O", "32e", 0.2483, 0.2483, 0.2483]]}}, "values": {"formation_energy_eV_per_atom": -1.248, "energy_above_hull_meV_per_atom": 125, "band_gap_eV": 0.0, "states_at_fermi_level_per_eV_per_atom": 0.44, "unenhanced_sommerfeld_coefficient_mJ_per_K2_per_mol_of_atoms": 1.05, "density_g_per_cm3": 5.75, "volume_Å3_per_atom": 10.03, "magnetic_order": "ferrimagnetic", "kind_of_order_is_decided_in_this_method": true, "net_moment_μB_per_formula_unit": 0.0, "dimensions_of_bonding": 3, "is_polar": false, "nearest_neighbours_Å": {"Cr–O": 1.78, "Cu–O": 2.07}, "neighbours": {"Cu": "6 O at 2.07 Å [CuO₆ octahedron]", "Cr": "4 O at 1.78 Å [CrO₄ tetrahedron]", "O": "1 Cr at 1.78 Å and 3 Cu at 2.07 Å"}, "shortest_distances_of_other_pairs_Å": {"Cu–Cu": 2.92, "Cu–Cr": 3.42, "Cr–Cr": 3.57}, "lowest_mixture_of_other_formulas": [{"formula": "CuO", "space_group": "C2/c", "share_of_atoms": 0.571, "formation_energy_eV_per_atom": -0.845, "structure_is_from": "the Materials Project"}, {"formula": "CrO2", "space_group": "P4_2/mnm", "share_of_atoms": 0.429, "formation_energy_eV_per_atom": -2.077, "structure_is_from": "the Materials Project"}], "energy_above_that_mixture_meV_per_atom": 125}, "notes_on_the_results": {"notes": ["Through its 6 O, Cu shares edges with 6 Cu, and corners with 6 Cr. Through its 4 O, Cr shares corners with 12 Cu.", "Another structure of this formula, one built by analogy in space group Pnma, lies 12 meV per atom above the crystal.", "Occupations of the d shells' natural orbitals, out of 1 for each spin, with U = 1 eV on Cr: Cr, majority 0.87 × 2, 0.44 × 3 and minority 0.28 × 3, 0.19 × 2.", "The electrons with a U may settle in several states, and this is the lowest that a search found in this cell.", "The crystal comes out as a metal with its U, which suits insulators: a U favours moments, and an order of charges or orbitals that would open a gap can be missed."]}, "run_times": {"relaxation_and_ground_state": ["The learned potential PET-OMat, first guess at the structure, which DFT may not use (14 atoms): 9 s on 4 vCPUs (AMD EPYC).", "r²SCAN+U single point, 20 runs (14 atoms): from 6 s (6×6×6 k-mesh, light settings) to 32 s (6×6×6 k-mesh, spin-polarised, light settings) on 4 vCPUs (AMD EPYC), summing to 4.7 min.", "r²SCAN+U single point, 3 runs (28 atoms, 108 k-points, spin-polarised, light settings): 13 to 26 s each on 16 vCPUs (AMD EPYC), summing to 55 s.", "r²SCAN+U search for the lowest filling of the orbitals, 2 runs (14 atoms, 16 k-points, spin-polarised, light settings): 7 to 9 s each on 4 vCPUs (AMD EPYC).", "r²SCAN+U relaxation (14 atoms, 7×7×7 k-mesh, spin-polarised, 6 steps): 13 s on 16 vCPUs (AMD EPYC).", "r²SCAN+U relaxation (14 atoms, 7×7×7 k-mesh, 6 steps): 15 s on 4 vCPUs (AMD EPYC).", "r²SCAN+U single point, 3 runs (14 atoms, 6×6×6 k-mesh, spin-polarised, light settings): 35 to 48 s each on 4 vCPUs (AMD EPYC), summing to 2.1 min.", "r²SCAN+U single point, 2 runs (28 atoms, 108 k-points, spin-polarised, light settings): 61 s to 2.0 min each on 16 vCPUs (AMD EPYC).", "r²SCAN+U single point with band energies, 3 runs (14 atoms, 9×9×9 k-mesh, spin-polarised): from 8 s (bands at 9 k-points) to 11 s (bands at 11 k-points) on 16 vCPUs (AMD EPYC), summing to 30 s.", "Together these used 1.7 vCPU-hours."]}}